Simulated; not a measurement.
{"formula": "Sr2LaSbO6", "space_group": "P2_1/c", "property": "orbital make-up of the electronic states", "method": {"name": "r²SCAN, with Löwdin's projections of the states", "program": "our DFT code", "known_error": "In our tests on 61 crystals, our DFT code and VASP agreed within 0.05 eV on a centre and 1 point on a share nine times in ten, but another choice of orbitals often changes a share by 10 to 60% of itself, and typically moves a centre by 0.1 eV, or by 0.3 for an early metal's d and 0.7 for a metal's p."}, "notes": ["Our DFT code projects the states on free atoms' orbitals, made orthogonal by Löwdin's method, and our own script averages over energy, so counts and shares are approximate.", "A shell's centre is the mean energy of the middle 80% of its filled states, over all its element's atoms, and its marks are the means around their 10% and 90% points. Its count includes its share of the bonds, so a formally empty shell has one too.", "What a shell has below the lowest energy that is counted, as in the 2s bands of N, O and F, is left out, so its count can be short.", "Energies are from the valence-band top, and states are counted down to −12 eV, or −17 for Sb 5s. A shell may have gaps between its marks, so its centre is a mean and needn't be a level. Weight in a distant band can pull a mark far out, and the centre too.", "The shares of the highest filled and the lowest empty state are means over any states that are degenerate with them. Those within 0.3 eV can differ, since a flatter band nearby can outweigh that state.", "The rest of the states lies in shells that aren't named, such as most elements' outer s, or in no orbital, as between the atoms. Most metals' empty p shells aren't projected on, so their neighbours' counts and shares take in part of that weight.", "The empty d shell of Sr is projected on for the shares, and not for the counts.", "The d shells of Sr and La are wide enough to take in part of the neighbours' states, so their weight in the filled states can be too high.", "The f shell of La is empty in the free atom, so its count is mixed in from other states, and its weight in the filled states depends much on the projection.", "r²SCAN puts the empty f levels of La too low, so their share of the lowest empty states can be too high.", "These states are calculated without spin–orbit coupling, which would split Sb 5p.", "The remaining notes are on the crystal's structure and ground state.", "The gap in r²SCAN is typically 20 to 30% too narrow, by our tests."], "caution": "The crystal's structure or ground state is in some doubt; see the notes after the results.", "values": {"filled_shells": {"La 5d": {"electrons_per_atom": 1.3, "centre_eV": -2.14, "lower_mark_eV": -4.2, "upper_mark_eV": -0.9}, "La 4f": {"electrons_per_atom": 0.3, "centre_eV": -1.14, "lower_mark_eV": -3.3, "upper_mark_eV": -0.3}, "Sb 5s": {"electrons_per_atom": 0.7, "centre_eV": -6.87, "lower_mark_eV": -9.8, "upper_mark_eV": -6.6}, "Sb 5p": {"electrons_per_atom": 1.1, "centre_eV": -3.72, "lower_mark_eV": -4.1, "upper_mark_eV": -3.2}, "O 2p": {"electrons_per_atom": 5.1, "centre_eV": -1.49, "lower_mark_eV": -3.8, "upper_mark_eV": -0.4}}, "shares_within_0.3_eV_of_the_valence_band_top_percent": {"O 2p": 93, "Sr 4d": 2, "La 4f": 1, "La 5d": 1, "the rest": 3}, "shares_within_0.3_eV_of_the_conduction_band_bottom_percent": {"Sb 5s": 30, "La 5d": 25, "O 2p": 19, "Sr 4d": 7, "La 4f": 3, "the rest": 16}, "shares_of_the_highest_filled_state_percent": {"O 2p": 93, "Sr 4d": 2, "La 4f": 1, "the rest": 4}, "shares_of_the_lowest_empty_state_percent": {"Sb 5s": 33, "La 5d": 31, "O 2p": 18, "Sr 4d": 9, "the rest": 9}}, "structure": {"cell": {"a": 5.907, "b": 6.055, "c": 10.265, "beta": 124.68}, "sites": [["Sr", "4e", 0.2619, 0.0444, 0.7494], ["La", "2a", 0, 0, 0], ["Sb", "2d", 0.5, 0, 0.5], ["O", "4e", 0.1792, 0.0367, 0.2742], ["O", "4e", 0.2746, 0.6858, 0.0464], ["O", "4e", 0.3758, 0.2289, 0.0556]], "relaxed_in": "r²SCAN", "starting_structure": "a calculated one from the Materials Project"}, "ground_state": {"method": "r²SCAN", "program": "our DFT code", "energy_above_hull_meV_per_atom": 0, "magnetic_order": "none"}, "notes_on_the_results": {"notes": ["The remaining notes are on the crystal's structure and ground state.", "Learned potentials relaxed some other structures of this formula and put them higher, and DFT didn't calculate them, so one may still be lower."]}, "run_times": {"this_property": ["Our DFT code, r²SCAN single point with density of states, 2 runs (20 atoms, 60 k-points, 630-point k-mesh for the density of states): 37 to 47 s each on 16 vCPUs (AMD EPYC).", "Of these, the runs added for the analysis of the shells used 9.9 vCPU-minutes.", "Of these, the runs added for the analysis of the band edges used 13 vCPU-minutes."]}}